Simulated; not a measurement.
{"formula": "CsHF2", "space_group": "I4/mcm", "property": "lattice thermal conductivity", "of": {"temperature_K": 600}, "method": {"name": "the phonons' Boltzmann equation with three-phonon, four-phonon and isotope scattering, and wave-like tunnelling between branches, on forces from r²SCAN", "program": "The DFT code, phono3py 4.13 and FourPhonon 1.3, with our own scripts for the force constants", "known_error": "In our tests near 300 K, some in PBEsol, crystals that were too anharmonic for this method or had imaginary modes came out at 0.3 to 4 times the measured value."}, "notes": ["The crystal is taken as perfectly ordered, and any mixing of its elements on one kind of site, as in a solid solution, would usually lower the conductivity, and greatly if their masses differ widely.", "Wavevectors q are in the reciprocal axes of the conventional cell.", "The remaining notes are on the crystal's structure and ground state.", "The gap of a halide in r²SCAN is typically 25 to 35% too narrow, by our tests."], "caution": "Some of these results are doubtful; see the notes after them.", "structure": {"cell": {"a": 6.116, "c": 7.815}, "sites": [["Cs", "4a", 0, 0, 0.25], ["H", "4d", 0, 0.5, 0], ["F", "8h", 0.1316, 0.6316, 0]], "relaxed_in": "r²SCAN", "starting_structure": "a calculated one from the Materials Project"}, "values": {"conductivity_W_per_m_K": null}, "ground_state": {"method": "r²SCAN", "program": "dft", "energy_above_hull_meV_per_atom": 0, "magnetic_order": "none"}, "notes_on_the_results": {"notes": ["The conductivity isn't settled, since in displacements as large as thermal motion's at 600 K the cubic forces are 41.6% of the harmonic ones, and we trust force constants of the lattice at rest only up to 30%. The fitted force constants give no imaginary phonon.", "Its phonons' widths are on average 72.1% of their frequencies, counting none as over 100%, where we trust this perturbation theory only up to 8%. Without four-phonon scattering, whose calculated rates are unsure once they are so high, the mean width would be 21.8%. The solution itself came to 0.79 W/(m K), as a mean over directions. That and the figures below may be far off, and count as no values. In our tests, crystals that were too anharmonic mostly came out at 0.4 to 0.9 times their measured conductivities, but CuI at 4 times. The force constants were fitted to the forces in 90 randomly displaced supercells, with Born charges found by perturbation theory with r²SCAN.", "By direction, the solution came to 1.06 W/(m K) in the plane of a and b, and 0.24 along c.", "The heat capacity is 1.93 MJ/(m³ K). In displacements as large as classical thermal motion's, the cubic forces are 42% of the harmonic ones. The strongest bonds set that figure, which says little of a loosely held atom. Over all the modes, most of which carry little heat, the phonons' widths are on average 72.1% of their frequencies, and would be 21.8% without four-phonon scattering. Four-phonon collisions make 65% of the scattering of those that carry the heat.", "Half of the heat is carried by phonons below 39 cm⁻¹, and nine tenths below 85, in a spectrum that reaches 1617 and whose widest gap runs from 642 to 1217. Half is carried by free paths of over 0.71 nm, in modes that hold 1.7% of the heat capacity. Half is carried by phonons that are faster than 1.4 km/s, and half by those that live longer than 0.47 ps. These medians follow whichever modes still carry the heat, so more scattering can raise them. Those figures are of the mean over directions. In the worst one, half of the heat is carried by modes that hold 1.1% of the heat capacity, and the carriers' velocities have a median component that way of 1.1 km/s, and their lifetimes a median of 0.36 ps. In the best, those are 0.74%, 1.1 km/s and 0.52 ps.", "By frequency, in steps of 20 cm⁻¹ from zero, the shares of the heat are 26, 26, 17, 19, 7 and 1%, with 4% above 120. By branch, counted from the lowest at each wavevector, the first 6 carry 16, 26, 16, 5, 17 and 8%, and the other 18 together 10%.", "These are the 8 modes with the largest shares of the heat on this mesh of 1,134 wavevectors, each with its number of equivalent wavevectors, its frequency, speed and lifetime, and their joint share: branch 2 at q = (1/9, 0, 1/7), ×8, 13 cm⁻¹, 1.5 km/s, 5.5 ps, 4.9%; branch 2 at q = (1/9, 0, 0), ×4, 11 cm⁻¹, 1.7 km/s, 4.8 ps, 3.0%; branch 3 at q = (1/9, 0, 0), ×4, 17 cm⁻¹, 2.7 km/s, 1.7 ps, 2.7%; branch 1 at q = (1/9, 0, 0), ×4, 8 cm⁻¹, 1.3 km/s, 7.1 ps, 2.6%; branch 2 at q = (1/9, 1/9, 1/7), ×8, 18 cm⁻¹, 1.7 km/s, 2.5 ps, 2.4%; branch 3 at q = (1/9, 1/9, 0), ×4, 26 cm⁻¹, 3.0 km/s, 1.4 ps, 2.4%; branch 1 at q = (1/9, 0, 1/7), ×8, 13 cm⁻¹, 1.6 km/s, 2.5 ps, 2.3%; branch 3 at q = (1/9, 0, 1/7), ×8, 24 cm⁻¹, 2.8 km/s, 0.50 ps, 1.4%. The modes nearest Γ also stand for the longer waves that the mesh misses, so their shares, and those of the lowest frequencies, depend on the mesh. The four-phonon rates are sampled at random, so the lifetime and share of a mode that is scattered mostly that way can be far off.", "It would be the same with one isotope of each element, and the same by relaxation times, which treat every collision as resisting the flow. Tunnelling between modes gives 89% of it, or 0.70 W/(m K), which is left out of the shares of the heat above. In grains of 100 nm, whose walls scatter every phonon, it is 0.78 W/(m K), or 99% as much. Of the heat in those grains, tunnelling aside, half is carried below 40 cm⁻¹ and nine tenths below 86, and the lowest three branches carry 58%. With the bulk crystal's tunnelling, the conductivity within such a grain is 1.05 W/(m K) along a, 1.05 along b and 0.24 along c. Tunnelling isn't calculated again for the mean values with one isotope of each element and in grains, but is held at 0.70 W/(m K). No value is given without four-phonon scattering, since it came out over three times as high or unphysical, as can happen where a mode has almost no three-phonon decay on the mesh.", "By the fitted force constants, the lowest optical mode at Γ is 46 cm⁻¹, moving the atoms mostly perpendicular to c, with 82% of its kinetic energy on Cs and 18% on F; and the lowest mode of the waves that double the cell, at q = (1/2, 1/2, 0), is 27 cm⁻¹, moving the atoms mostly perpendicular to c, with 90% of its kinetic energy on Cs and 10% on F. Under 40 cm⁻¹ the fit can be off by tens of cm⁻¹, and can hide a weak instability.", "At 600 K its phonons are strongly damped. Heat then also shifts their frequencies, which is left out, and can change the value by a third or more. The widths and the four-phonon share may be too high, and the conductivity too low, since the crystal has stiff bonds, with phonons up to 1617 cm⁻¹, and where such bonds swing, as in a molecular ion, this method can overstate four-phonon scattering. Hydrogen's zero-point motion is large, and its effect on the force constants is left out. In our test, r²SCAN gave LiH 1.5 times its measured conductivity, and NaH 3 times a pressed pellet's.", "A separate calculation of its harmonic spectrum, by frozen waves, found no imaginary mode at its own wavevectors."]}, "run_times": {"this_property": ["Drawing of randomly displaced supercells: 1 s on 4 vCPUs (AMD EPYC).", "r²SCAN single point, 92 runs: from 7 s (24 atoms, 4 k-points) to 28 s (40 atoms, 9 k-points) on 4 vCPUs (AMD EPYC), summing to 24 min.", "r²SCAN single point, 2 runs (40 atoms, 12 k-points): 8 to 15 s each on 16 vCPUs (AMD EPYC).", "r²SCAN DFPT permittivity and Born charges with their ground state (8 atoms, 75 k-points, further k-points of its own for the field's response): 11 s on 4 vCPUs (AMD EPYC).", "phono3py and FourPhonon, phonon Boltzmann transport with three-phonon scattering and randomly sampled four-phonon processes, after a fit of force constants to given forces (8 atoms, 1,134 three-phonon q-points): 2.2 min on 16 vCPUs (AMD EPYC).", "Together these used 2.3 vCPU-hours."]}}